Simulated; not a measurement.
{"formula": "Sc3Co2Sn4", "space_group": "C2/m", "property": "altermagnetism and spin splitting", "method": {"name": "r²SCAN", "program": "dft", "known_error": "Its classing of a given order agreed with a second analysis for all 137 antiferromagnets in our tests, so it is as sure as the calculated order and structure."}, "notes": ["In the calculated order, spins are opposed in half of the Co–Co pairs at 2.91 Å. The real crystal's pattern can be another.", "The values leave out spin–orbit coupling.", "The remaining notes are on the crystal's structure and ground state.", "r²SCAN puts the magnetic metals Cr, Fe and Co too low in energy beside many of their compounds, so one that has been made can seem unstable, most of all where that element is among its competing phases.", "r²SCAN can give a metal moments that are too large, or that the real one lacks, and can choose the wrong order."], "caution": "The crystal's structure or ground state is in some doubt; see the notes after the results.", "structure": {"cell": {"a": 10.803, "b": 4.341, "c": 8.307, "beta": 109.35}, "sites": [["Sc", "2a", 0, 0, 0], ["Sc", "4i", 0.3582, 0, 0.3234], ["Co", "4i", 0.3038, 0, 0.6197], ["Sn", "4i", 0.0769, 0, 0.382], ["Sn", "4i", 0.3028, 0, 0.9246]], "relaxed_in": "r²SCAN", "starting_structure": "a calculated one from the Alexandria database"}, "values": {"is_altermagnet": false, "largest_spin_moment_within_a_sphere_μB": 1.37}, "ground_state": {"method": "r²SCAN", "program": "dft", "energy_above_hull_meV_per_atom": 58, "magnetic_order": "antiferromagnetic"}, "notes_on_the_results": {"notes": ["It isn't an altermagnet, since a translation takes one spin's atoms to the other's, which makes the two spins' bands the same at every k-point. None of the orders that were searched is one.", "The remaining notes are on the crystal's structure and ground state.", "In its magnetic order, a distortion shifts atoms by up to 0.01 Å, which is averaged out in the structure that is given."]}}